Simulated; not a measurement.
{"formula": "CuMgVO4", "space_group": "Cmcm", "property": "point defect", "of": {"defect": "Al on Mg's site"}, "method": {"name": "HSE06 supercell at one k-point, with the atoms held where r²SCAN left them after a search in PBEsol, and corrected for its size", "program": "VASP 6.6.1, with our DFT code for the band gap and the permittivities, and pydefect 0.10.1 for the correction"}, "notes": ["Charges from +1 to −1 were calculated, in a supercell of 84 atoms whose images lie 9.6 Å apart. There, at one mean-value k-point, away from Γ, VASP relaxed ten defect structures with PBEsol, and then, with r²SCAN, the best at each charge that the defect held. A relaxation stops, often at its first step in the second functional, once it is predicted to gain under 4 meV more in the first or 8 meV in the second, and that gain is counted. One that runs out of steps may have up to 50 meV left. The size correction (after Kumagai and Oba) uses a static permittivity of 9.6 to 16.5 by axis.", "Only the nearest neighbours are listed, so longer bonds may be left out.", "In such a compound of V, HSE06's gap may be too wide as well as too narrow, and the levels' depths err with it.", "The remaining notes are on the crystal's structure and ground state.", "r²SCAN binds monovalent Cu in oxides too weakly against divalent Cu and the metal, by about 0.1 eV for each Cu atom in our test against measurement. So it makes Cu₂O unstable against CuO and Cu, though the real one is stable.", "r²SCAN puts Cu's and Ag's filled d levels too high, so such a compound's gap is typically 0.8 to 1.5 eV too narrow, and can close."], "caution": "Some of these results are doubtful; see the notes after them.", "values": {"host_band_gap_eV": 2.64, "stable_charges": [1, 0], "further_charges_may_be_stable": true, "transition_levels": [{"charges": "+1/0", "above_valence_band_eV": 1.6, "below_conduction_band_eV": 1.04}]}, "structure": {"cell": {"a": 5.7, "b": 8.624, "c": 6.246}, "sites": [["Cu", "4c", 0, 0.3362, 0.25], ["Mg", "4a", 0, 0, 0], ["V", "4c", 0, 0.6436, 0.25], ["O", "8f", 0, 0.2412, 0.5299], ["O", "8g", 0.2479, 0.0231, 0.25]], "relaxed_in": "r²SCAN", "starting_structure": "a calculated one from the Materials Project"}, "ground_state": {"method": "r²SCAN", "program": "our DFT code", "energy_above_hull_meV_per_atom": 19, "magnetic_order": "none"}, "notes_on_the_results": {"notes": ["VASP then ran HSE06 on three of the defect's structures and on the perfect cell, with the atoms held. Those are the states that were stable in r²SCAN or might become so, and the hybrid hasn't tested any other charge. The valence-band top is the perfect cell's highest level, moved by r²SCAN's step from its k-point to the true top, and the gap of 2.6 eV is HSE06's by our DFT code.", "As the Fermi level rises through the gap, the defect's charge goes from +1 to 0. (+1/0) lies 1.60 eV above the valence-band top and 1.04 eV below the conduction-band bottom. No negative state was found to be stable in the gap (but no starting structure put a second electron into the first one's distortion).", "Counting from the valence-band top, the study from r²SCAN's energies, in the same gap, has (+1/0) at 1.95 eV. That study's energy at a charge of 0 isn't plain r²SCAN's, whose self-interaction tends to spread a carrier. The trapped electron's energy is taken from its orbital, as calculated in the same structure without that carrier.", "At a charge of +1, it has 6 O at 1.91 to 1.96 Å, where Mg had 6 O at 2.09 to 2.12 Å. At a charge of 0, with one unpaired electron and 87% of the atoms' spin on one V, it has 6 O at 1.86 to 1.97 Å, where Mg had 6 O at 2.09 to 2.12 Å.", "At a charge of 0, HSE06 leaves a force of 1.2 eV/Å, net of any in the perfect cell, on an atom, so that state might gain up to some tenths of an eV by relaxing. With self-interaction taken out, the study in r²SCAN traps an electron 0.69 eV from the conduction-band bottom, at a charge of 0. Methods can differ by half an eV or more on such a carrier, even on one structure.", "At a charge of −1 the extra electrons spread widely from each of the search's usual starting structures that settled in PBEsol, whose conduction band lies too low. A DX centre isn't ruled out."], "on_the_method": {"known_error": "Twenty donors' levels were 0.13 eV from measured ones on average, but the eight deeper than 0.1 eV were 0.3 off and the worst 1.2."}}, "run_times": {"this_property": ["Our DFT code, r²SCAN single point (14 atoms, 60 k-points): 9 s on 4 vCPUs (AMD EPYC).", "Our DFT code, HSE06 single point with band energies (14 atoms, 180 k-points, bands at 3 k-points): 1.7 min on 16 vCPUs (AMD EPYC).", "Our DFT code, r²SCAN single point with band energies (14 atoms, 180 k-points, bands at 4 k-points): 14 s on 4 vCPUs (AMD EPYC).", "Our DFT code, r²SCAN DFPT Γ-point phonons, permittivity and Born charges with their ground state (14 atoms, 128 k-points, further k-points of its own for the field's response): 36 s on 16 vCPUs (AMD EPYC).", "pydefect, finite-size charge corrections, 18 runs: 2 to 4 s each on 4 vCPUs (AMD EPYC), summing to 44 s.", "Its runs, timed or not, include those on the perfect crystal, and the semilocal search for the defect's structures."]}}